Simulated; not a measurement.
{"formula": "LaPO4", "space_group": "P2_1/c", "property": "the gap and the moments in a hybrid functional", "method": {"name": "a hybrid functional, starting from the crystal as relaxed in r²SCAN", "program": "dft", "settings": {"hybrid": "r2SCAN0"}, "run_in": "r²SCAN0", "as_run": ["The DFT code calculated the crystal as relaxed in r²SCAN, with no atom moved, in r²SCAN0, which has 25% exact exchange at every range, with the rest of exchange and correlation from r²SCAN."], "in_general": "Bands and any moments are made self-consistent in the hybrid from the ground state's magnetic order, with atoms held and without spin–orbit coupling. The less a crystal screens, the more exact exchange it needs. In our tests against 125 nonmagnetic solids' measured gaps, HSE06 was mostly nearer where PBE0 gave under 5 eV, which averaged 0.5 too wide. PBE0 was nearer above. Beyond 6.5 eV both fell short. The DFT code gives the levels and the moments, and our own scripts find the band edges among them."}, "notes": ["The DFT code calculated the crystal as relaxed in r²SCAN, with no atom moved, in r²SCAN0, which has 25% exact exchange at every range, with the rest of exchange and correlation from r²SCAN."], "values": {"band_gap_by_r²SCAN0_in_eV": 8.69}, "structure": {"cell": {"a": 6.511, "b": 7.098, "c": 8.299, "beta": 126.42}, "sites": [["La", "4e", 0.1818, 0.16, 0.2826], ["P", "4e", 0.3078, 0.6637, 0.1953], ["O", "4e", 0.1172, 0.6694, 0.6194], ["O", "4e", 0.1959, 0.5078, 0.2507], ["O", "4e", 0.3292, 0.6074, 0.0264], ["O", "4e", 0.4187, 0.215, 0.1291]], "relaxed_in": "r²SCAN", "starting_structure": "a measured one from the Crystallography Open Database"}, "notes_on_the_results": {"notes": ["Band gap (r²SCAN0): 8.69 eV, indirect, from the zone-boundary point k = (0.5, 0, 0) to Γ. The least direct gap is 8.80 eV, at Γ. r²SCAN's own gap is 5.37 eV, from the zone-boundary point k = (0.5, 0, 0) to a point near k = (0.32, 0, −0.37), and its least direct gap is 5.39 eV. Here k is in the reciprocal axes of the conventional cell."]}, "run_times": {"this_calculation": ["r²SCAN0 single point with band energies (24 atoms, 3×3×3 k-mesh, bands at 8 k-points): 5.5 min on 16 vCPUs (Intel Xeon)."]}}